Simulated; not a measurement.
{"formula": "Pt2AlCrO8", "space_group": "Immm", "property": "orbital make-up of the electronic states", "method": {"name": "r²SCAN, with Löwdin's projections of the states", "program": "our DFT code", "known_error": "In our tests on 61 crystals, our DFT code and VASP agreed within 0.05 eV on a centre and 1 point on a share nine times in ten, but another choice of orbitals often changes a share by 10 to 60% of itself, and typically moves a centre by 0.1 eV, or by 0.3 for an early metal's d and 0.7 for a metal's p."}, "notes": ["Our DFT code projects the states on free atoms' orbitals, made orthogonal by Löwdin's method, and our own script averages over energy, so counts and shares are approximate.", "A shell's centre is the mean energy of the middle 80% of its filled states, over all its element's atoms, and its marks are the means around their 10% and 90% points. Its count includes its share of the bonds, so a formally empty shell has one too.", "What a shell has below the lowest energy that is counted, as in the 2s bands of N, O and F, is left out, so its count can be short.", "Energies are from the Fermi level, and states are counted down to −12 eV. A shell may have gaps between its marks, so its centre is a mean and needn't be a level. Weight in a distant band can pull a mark far out, and the centre too.", "Densities of states are of both spins, and are converged to about 5%, except beside narrow peaks and in dips. Those at the Fermi level are averaged over about 0.1 eV, so beside a steep edge they take in its tail.", "The rest of the states lies in shells that aren't named, such as most elements' outer s, or in no orbital, as between the atoms. Most metals' empty p shells aren't projected on, so their neighbours' counts and shares take in part of that weight.", "These states are calculated without spin–orbit coupling, which would split Pt 5d.", "The remaining notes are on the crystal's structure and ground state.", "Without a U, r²SCAN can turn an insulating oxide or halide with moments into a metal.", "r²SCAN can give a metal moments that are too large, or that the real one lacks, and can choose the wrong order."], "caution": "The crystal's structure or ground state is in some doubt; see the notes after the results.", "values": {"filled_shells": {"Pt 5d": {"electrons_per_atom": 7.4, "centre_eV": -4.59, "lower_mark_eV": -7.8, "upper_mark_eV": -1.1}, "Al 3p": {"electrons_per_atom": 0.6, "centre_eV": -5.26, "lower_mark_eV": -7.9, "upper_mark_eV": -2.0}, "Cr 3d": {"electrons_per_atom": 4.0, "centre_eV": -3.28, "lower_mark_eV": -6.9, "upper_mark_eV": -0.8}, "O 2p": {"electrons_per_atom": 4.9, "centre_eV": -4.18, "lower_mark_eV": -7.5, "upper_mark_eV": -1.3}}, "states_at_the_fermi_level_per_eV_per_atom": 0.31, "mean_states_per_eV_per_atom_in_ranges_from_the_fermi_level": {"−1.5 to 0 eV": 0.45, "−0.3 to 0 eV": 0.32, "0 to 0.3 eV": 0.26, "0 to 1.5 eV": 0.12}, "shares_at_the_fermi_level_percent": {"O 2p": 59, "Pt 5d": 24, "Cr 3d": 14, "the rest": 2}, "states_at_the_fermi_level_per_eV_per_atom_of_its_element": {"Pt 5d": 0.45, "Al 3p": 0.016, "Cr 3d": 0.53, "O 2p": 0.27}}, "structure": {"cell": {"a": 6.036, "b": 6.28, "c": 6.328}, "sites": [["Pt", "4e", 0.2486, 0, 0], ["Al", "2c", 0.5, 0.5, 0], ["Cr", "2d", 0.5, 0, 0.5], ["O", "4i", 0, 0, 0.2017], ["O", "4j", 0.5, 0, 0.2013], ["O", "8n", 0.2505, 0.3131, 0]], "relaxed_in": "r²SCAN", "starting_structure": "a calculated one, made by putting other elements into a structure from the Materials Project or the Crystallography Open Database and relaxing it with the learned potential PET-OMat"}, "ground_state": {"method": "r²SCAN", "program": "our DFT code", "energy_above_hull_meV_per_atom": 18, "magnetic_order": "ferromagnetic", "kind_of_order_is_decided_in_this_method": false}, "notes_on_the_results": {"notes": ["Within 1.5 eV of the Fermi level the density of states, per eV and atom and averaged over about 0.1 eV, is highest (0.73) at −1.45 eV. Unaveraged, it is under 0.002, as in a gap or a very light band, from about +0.83 to +1.33 eV.", "The remaining notes are on the crystal's structure and ground state.", "The magnetic order is undecided, since the lowest states are too close to rank with confidence."]}, "run_times": {"this_property": ["Our DFT code, r²SCAN single point with density of states (12 atoms, 8×8×8 k-mesh, 15×15×15 k-mesh for the density of states, spin-polarised): 57 s on 16 vCPUs (AMD EPYC)."]}}